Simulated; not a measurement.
{"formula": "C10H15N3OS", "space_group": "P-1", "property": "band gap", "method": {"name": "HSE06, without phonons or spin–orbit coupling, but for the values that name the coupling", "program": "dft", "known_error": "In our tests on crystals of molecules or rare-gas atoms, HSE06's gap was 2 to 4.6 eV narrower than our G₀W₀'s and 3.8 narrower than one measured band gap, though 0.3 above one edge of absorption."}, "notes": ["Coordinates of k are in the reciprocal axes of the conventional cell."], "values": {"band_gap_eV": 4.11, "gap_type": "indirect", "valence_top_at": "zone-boundary point k = (0, 0.5, 0)", "conduction_bottom_at": "zone-boundary point k = (0.5, 0, 0)", "least_direct_gap_eV": 4.2, "least_direct_gap_at": "zone-boundary point k = (0.5, 0, 0)", "band_gap_with_spin_orbit_eV": 4.11}, "structure": {"cell": {"a": 7.457, "b": 8.141, "c": 9.738, "alpha": 87.57, "beta": 68.09, "gamma": 85.12}, "sites": [["C", "2i", 0.0313, 0.2008, 0.0924], ["C", "2i", 0.0541, 0.3443, 0.6514], ["C", "2i", 0.1911, 0.246, 0.3882], ["C", "2i", 0.1836, 0.7578, 0.8193], ["C", "2i", 0.2172, 0.2418, 0.5361], ["C", "2i", 0.2618, 0.6071, 0.8831], ["C", "2i", 0.3191, 0.0272, 0.7263], ["C", "2i", 0.4283, 0.1588, 0.7295], ["C", "2i", 0.4861, 0.8423, 0.1643], ["C", "2i", 0.4858, 0.2869, 0.6166], ["H", "2i", 0.0536, 0.1818, 0.9766], ["H", "2i", 0.0674, 0.4733, 0.6156], ["H", "2i", 0.0877, 0.0896, 0.134], ["H", "2i", 0.0463, 0.2133, 0.4029], ["H", "2i", 0.0883, 0.6911, 0.3384], ["H", "2i", 0.0673, 0.3322, 0.7593], ["H", "2i", 0.1153, 0.3024, 0.0972], ["H", "2i", 0.2093, 0.3714, 0.3433], ["H", "2i", 0.2066, 0.7328, 0.7039], ["H", "2i", 0.1836, 0.5012, 0.8792], ["H", "2i", 0.2414, 0.6275, 0.9982], ["H", "2i", 0.2985, 0.1623, 0.3092], ["H", "2i", 0.3554, 0.8949, 0.8978], ["H", "2i", 0.4157, 0.5771, 0.8211], ["H", "2i", 0.4256, 0.41, 0.4543], ["O", "2i", 0.3881, 0.6192, 0.3883], ["N", "2i", 0.2974, 0.8975, 0.8173], ["N", "2i", 0.4052, 0.2998, 0.5122], ["N", "2i", 0.4166, 0.8451, 0.0756], ["S", "2i", 0.2148, 0.0235, 0.5938]], "relaxed_in": "r²SCAN+rVV10", "starting_structure": "a measured one from the Crystallography Open Database"}, "ground_state": {"method": "r²SCAN+rVV10", "program": "dft", "energy_above_hull_meV_per_atom": 161, "band_gap_eV": 3.31, "magnetic_order": "none"}, "notes_on_the_results": {"notes": ["Spin–orbit coupling doesn't change the gap in r²SCAN on this structure, and so is taken not to change HSE06's.", "The remaining notes are on the crystal's structure and ground state.", "Its volume ends 7% smaller than in the measured structure from which it began. The calculation leaves out thermal and zero-point expansion."]}, "run_times": {"this_property": ["HSE06 single point with band energies (60 atoms, 12 k-points, bands at 6 k-points): 20 s on 16 vCPUs (AMD EPYC).", "r²SCAN single point, 2 runs (60 atoms): 10 s (3×3×3 k-mesh) and 17 s (80 k-points) on 16 vCPUs.", "r²SCAN single point with band energies, 3 runs (60 atoms, 3×3×3 k-mesh): from 13 s (bands at 15 k-points) to 23 s (bands at 62 k-points) on 16 vCPUs, summing to 57 s.", "r²SCAN+SOC single point with band energies (60 atoms, 3×3×3 k-mesh, with a search for the band edges over many further k-points): 30 s on 16 vCPUs (Intel Xeon).", "Together these used 36 vCPU-minutes.", "Of these, the runs added for a study of the band edges with spin–orbit coupling (methods run: r²SCAN, r²SCAN+SOC) used 30 vCPU-minutes.", "A calculation may also rest on runs that weren't added for it."]}}